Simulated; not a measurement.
{"formula": "Ba2Pd3PtSb4", "space_group": "P-4m2", "property": "Mössbauer parameters", "of": {"nucleus": "121Sb"}, "method": {"name": "r²SCAN", "program": "dft", "known_error": "In our tests its isomer shifts missed 16 measured ones by 0.5 mm/s on average, and its quadrupole couplings missed 83 measured ones of various elements, three of them Sb's, by 10% in the median."}, "notes": ["The parameters are for atoms at rest. Velocities are for the γ ray of 37.13 keV. The coupling is eQVzz, for the ground level's tabulated quadrupole moment Q of −543 mb (Stone, IAEA, INDC(NDS)-0833, 2021). A site's number counts its element's sites in the structure's order.", "The isomer shift is against InSb, from the density at the nucleus by a straight line that is fitted to the measured shifts of 16 sites. In our tests that line put InSb itself at +0.47 mm/s, and not at zero. How well it ranks similar crystals hasn't been tested.", "Spin–orbit coupling is left out, which can move the gradients at and beside Pt and Sb. In our tests it moved some heavy elements' by next to nothing, and Bi's in Bi₂Se₃ by over half."], "values": {"sites": {"Sb1": {"isomer_shift_mm_per_s": -0.78, "quadrupole_coupling_mm_per_s": 10.43, "Vzz_1e21_V_per_m2": -23.8, "asymmetry": 0, "Vzz_axis": "along c"}, "Sb2": {"isomer_shift_mm_per_s": -0.73, "quadrupole_coupling_mm_per_s": 10.21, "Vzz_1e21_V_per_m2": -23.3, "asymmetry": 0, "Vzz_axis": "along c"}, "Sb3": {"isomer_shift_mm_per_s": 1.0, "quadrupole_coupling_mm_per_s": 1.98, "Vzz_1e21_V_per_m2": -4.53, "asymmetry": 0.09, "Vzz_axis": "at right angles to c"}}, "mean_isomer_shift_mm_per_s": 0.12}, "structure": {"cell": {"a": 4.776, "c": 10.753}, "sites": [["Ba", "2g", 0, 0.5, 0.2446], ["Pd", "1a", 0, 0, 0], ["Pd", "2g", 0, 0.5, 0.6236], ["Pt", "1b", 0.5, 0.5, 0], ["Sb", "1c", 0.5, 0.5, 0.5], ["Sb", "1d", 0, 0, 0.5], ["Sb", "2g", 0, 0.5, 0.8787]], "relaxed_in": "r²SCAN", "starting_structure": "a calculated one from the Alexandria database"}, "ground_state": {"method": "r²SCAN", "program": "dft", "energy_above_hull_meV_per_atom": 13, "magnetic_order": "none"}, "notes_on_the_results": {"notes": ["By Löwdin's projections, Sb1's valence shell holds 1.63 s and 3.36 p electrons, of which the p orbital along the axis of Vzz holds 1.28 electrons, and the two across it 1.04 each on average; Sb2's valence shell holds 1.63 s and 3.36 p electrons, of which the p orbital along the axis of Vzz holds 1.28 electrons, and the two across it 1.04 each on average; Sb3's valence shell holds 1.55 s and 3.48 p electrons, of which the p orbital along the axis of Vzz holds 1.18 electrons, and the two across it 1.15 each on average. These counts move charge from anions to cations, so they compare only between sites with like neighbours, and to about 0.03 electron. In our tests such counts followed large changes of a gradient, but not always those of about 10%. In a few test crystals an s electron was worth about −19 mm/s of shift, and a p electron +1."]}, "run_times": {"this_property": ["r²SCAN single point with electric field gradients, 2 runs (10 atoms): 17 s (768 k-points) and 33 s (1,620 k-points) on 16 vCPUs (AMD EPYC).", "r²SCAN single point (10 atoms, 384 k-points): 64 s on 4 vCPUs (AMD EPYC).", "Together these used 18 vCPU-minutes."]}}